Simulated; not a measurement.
{"formula": "Ba7Mg", "space_group": "Fm-3m", "property": "relaxed structure and formation energy", "method": {"name": "r²SCAN", "program": "dft", "known_error": "On alloys and other crystals with few anions or none in our tests, it missed measured formation enthalpies by 0.05 eV per atom and volumes by 1.5% on average. Its competing phases and elements may have used any of our builds. Put on one zero, their energies agreed within 0.13 meV per atom in nine of ten, but about one magnetic run in fifty ended in another state."}, "notes": ["A learned potential took the relaxation's first steps, and DFT finished it. No distortion of lower symmetry was looked for, except any that an order of spins or orbitals brings, so the crystal may be unstable against one.", "The hull is built from a list of measured and predicted phases of these elements, in the same method. Most of those were relaxed by a learned potential and then loosely by DFT, which in a few left the potential's cell as it was.", "The states at the Fermi level are averaged over about 0.1 eV.", "A label such as Ba1 counts that element's sites, in the structure's order.", "The formation energy is relative to bcc Ba and hcp Mg.", "Our list of phases has no other structure of this formula, so none was compared."], "caution": "Some of these results are doubtful; see the notes after them.", "values": {"formation_energy_eV_per_atom": 0.057, "energy_above_hull_meV_per_atom": 75, "cohesive_energy_eV_per_atom": 1.94, "band_gap_eV": 0.0, "states_at_fermi_level_per_eV_per_atom": 1.2, "unenhanced_sommerfeld_coefficient_mJ_per_K2_per_mol_of_atoms": 2.82, "density_g_per_cm3": 3.44, "volume_Å3_per_atom": 59.53, "magnetic_order": "antiferromagnetic", "kind_of_order_is_decided_in_this_method": true, "net_moment_μB_per_formula_unit": 0.0, "dimensions_of_bonding": 3, "is_polar": false, "nearest_neighbours_Å": {"Ba–Ba": 4.38, "Ba–Mg": 4.38}, "neighbours": {"Ba1": "12 Ba at 4.38 Å [cuboctahedron]", "Ba2": "10 Ba at 4.38 Å and 2 Mg at 4.38 Å [cuboctahedron]", "Mg": "12 Ba at 4.38 Å [cuboctahedron]"}, "lowest_mixture_of_other_formulas": [{"formula": "Ba", "share_of_atoms": 0.812}, {"formula": "BaMg2", "space_group": "P6_3/mmc", "share_of_atoms": 0.188, "formation_energy_eV_per_atom": -0.097, "structure_is_from": "the Materials Project"}], "energy_above_that_mixture_meV_per_atom": 75}, "structure": {"cell": {"a": 12.397}, "sites": [["Ba", "4a", 0, 0, 0], ["Ba", "24d", 0, 0.25, 0.25], ["Mg", "4b", 0.5, 0.5, 0.5]], "relaxed_in": "r²SCAN", "before_relaxation": {"source": "a calculated one from the Alexandria database", "space_group": "Fm-3m", "cell": {"a": 12.247}, "sites": [["Ba", "4a", 0, 0, 0], ["Ba", "24d", 0, 0.25, 0.25], ["Mg", "4b", 0.5, 0.5, 0.5]]}}, "notes_on_the_results": {"notes": ["The relaxed crystal is itself among the listed phases, one from Alexandria.", "DFT often gives a metal weak moments that the real one lacks, so this one's may not be real.", "In its magnetic order, a distortion shifts atoms by up to 0.05 Å, which is averaged out in the structure that is given."]}, "run_times": {"relaxation_and_ground_state": ["The learned potential PET-MAD, first guess at the structure, which DFT may not use (8 atoms): 19 s on 4 vCPUs (AMD EPYC).", "r²SCAN single point, 8 runs: from 8 s (8 atoms, 4×4×4 k-mesh, light settings) to 90 s (16 atoms, 32 k-points, spin-polarised, light settings) on 4 vCPUs (AMD EPYC), summing to 5.5 min.", "r²SCAN relaxation, 5 runs (spin-polarised): from 16 s (8 atoms, 5×5×5 k-mesh, 4 steps) to 4.8 min (16 atoms, 108 k-points, 9 steps) on 16 vCPUs (AMD EPYC), summing to 7.8 min.", "r²SCAN single point with band energies, 3 runs (16 atoms, 108 k-points, bands at 35 k-points, spin-polarised): 5.4 to 11 min each on 16 vCPUs (AMD EPYC), summing to 24 min.", "r²SCAN single point with band energies (16 atoms, 108 k-points, bands at 35 k-points, spin-polarised): 3.2 min on 16 vCPUs (AMD EPYC).", "Together these used 9.8 vCPU-hours."]}}